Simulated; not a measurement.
{"material": "amorphous MgSrO₂ on 4H-SiC", "family": "amorphous insulators on GaN and silicon carbide", "design": {"channel": "4H-SiC", "host": "Mg", "guest": "Sr", "share": 0.5, "nitrogen": 0}, "what": "one periodic stack of amorphous MgSrO₂ and 4H-SiC(0001), with two interfaces", "formula": "Mg27Sr27C120H24O66Si120", "method": "Quenched from the melt with the learned potential PET-MAD, and partly relaxed in r²SCAN with the channel's inner planes held. The barriers use this stack's line-up, HSE06 edges for the channel, and dielectric-dependent PBE0 edges for the vibrating glass. The channel is two mirrored halves, whose backs are capped with hydrogen and face each other across a gap.", "check_against_measurements": {"summary": "Barriers for holes were compared with 18 photoemission values from three groups, mostly of simple oxides on GaN. A change of insulator within one group's values was 0.63 eV off, against 1.03 eV for predicting no change, but among the metal oxides alone it was hardly better than predicting no change. Barriers for electrons failed the same check (1.6 eV off, no better than no change), and oxynitrides, the interface's own dipole and the other properties are unchecked.", "properties": {"barrier for holes": {"bar": "missed, with an error in a change of 0.63 eV, where 0.5 was allowed and predicting no change gives 1.03", "least_change_taken_as_resolved": "0.65 eV"}}, "failed": {"barrier for electrons": "an error in a change of 1.63 eV, against a bar of 0.50 and 1.60 for predicting no change"}}, "known_limit": "Against 12 measured cases on GaN and SiC, ten of this method's conduction edges were within about 0.8 eV, as often high as low. MgO's was about 3 eV too low, and that of an oxide of Al and Ti 1.5 eV too high. So a change in the barrier for electrons between insulators was no better than predicting none.", "caveats": ["By our own rule, a cell is partly crystallised if its cations' strongest Bragg peak is over half a perfect crystal's. Glassy ones have 0.15 to 0.4 of it, and some lie between.", "The hybrid's gaps of these glasses can miss those of real films by about 2 eV either way. Silica's is 9.9 eV against a measured 8.9 (Afanas'ev and Stesmans, 2000), and MgO's barriers on GaN are 2.3 eV for holes and 0.1 for electrons, against a measured 1.2 and 2.8 (Supardan and colleagues, 2019)."], "quench_ps": 13.8, "partly_crystallised": false, "strongest_bragg_peak_of_the_cations": 0.169, "barriers_ev": {"electrons": -0.737, "holes": 2.521}, "r2scan_gap_at_one_k_point_ev": 1.301, "largest_force_left_ev_angstrom": 0.075, "structure_from_learned_potential": {"lattice_angstrom": [[9.228, 5.328, 0.0], [-9.228, 5.328, 0.0], [0.0, 0.0, 48.865]], "sites_fractional": [["Si", 1.0, 0.503, 0.561], ["Si", 0.1658, 0.832, 0.5612], ["Si", 0.9987, 0.0028, 0.5596], ["Si", 0.1711, 0.3322, 0.5634], ["Si", 0.3356, 0.6702, 0.5628], ["Si", 0.3348, 0.1663, 0.561], ["Si", 0.5034, 0.5027, 0.5627], ["Si", 0.6658, 0.8341, 0.56], ["Si", 0.5008, 0.001, 0.5634], ["Si", 0.6623, 0.3332, 0.563], ["Si", 0.8325, 0.6692, 0.5484], ["Si", 0.8348, 0.1706, 0.5629], ["C", 0.1674, 0.6677, 0.5483], ["C", 0.3333, 0.9984, 0.5484], ["C", 0.1674, 0.1669, 0.548], ["C", 0.3355, 0.5017, 0.5496], ["C", 0.5, 0.835, 0.5484], ["C", 0.5001, 0.335, 0.5485], ["C", 0.6646, 0.6677, 0.5465], ["C", 0.8327, 0.003, 0.5478], ["C", 0.6676, 0.1695, 0.5495], ["C", 0.8308, 0.4995, 0.5475], ["C", 0.0017, 0.8365, 0.5469], ["C", 0.0027, 0.3353, 0.5495], ["Si", 0.1679, 0.6669, 0.5097], ["Si", 0.3341, 0.9996, 0.5099], ["Si", 0.1671, 0.1677, 0.5095], ["Si", 0.3331, 0.4998, 0.5104], ["Si", 0.4994, 0.8341, 0.5098], ["Si", 0.4995, 0.3331, 0.5099], ["Si", 0.6643, 0.6663, 0.5079], ["Si", 0.833, 0.0017, 0.5094], ["Si", 0.6663, 0.1667, 0.5104], ["Si", 0.8324, 0.4978, 0.5083], ["Si", 0.0021, 0.8354, 0.5079], ["Si", 0.001, 0.3334, 0.5103], ["C", 0.1667, 0.5, 0.4965], ["C", 0.3333, 0.8333, 0.4965], ["C", 0.1667, 1.0, 0.4965], ["C", 0.3333, 0.3333, 0.4965], ["C", 0.5, 0.6667, 0.4965], ["C", 0.5, 0.1667, 0.4965], ["C", 0.6667, 0.5, 0.4965], ["C", 0.8333, 0.8333, 0.4965], ["C", 0.6667, 1.0, 0.4965], ["C", 0.8333, 0.3333, 0.4965], ["C", 0.0, 0.6667, 0.4965], ["C", 0.0, 0.1667, 0.4965], ["Si", 0.1667, 0.5, 0.4578], ["Si", 0.3333, 0.8333, 0.4578], ["Si", 0.1667, 1.0, 0.4578], ["Si", 0.3333, 0.3333, 0.4578], ["Si", 0.5, 0.6667, 0.4578], ["Si", 0.5, 0.1667, 0.4578], ["Si", 0.6667, 0.5, 0.4578], ["Si", 0.8333, 0.8333, 0.4578], ["Si", 0.6667, 1.0, 0.4578], ["Si", 0.8333, 0.3333, 0.4578], ["Si", 0.0, 0.6667, 0.4578], ["Si", 0.0, 0.1667, 0.4578], ["C", 0.1667, 0.6667, 0.4449], ["C", 0.3333, 0.0, 0.4449], ["C", 0.1667, 0.1667, 0.4449], ["C", 0.3333, 0.5, 0.4449], ["C", 0.5, 0.8333, 0.4449], ["C", 0.5, 0.3333, 0.4449], ["C", 0.6667, 0.6667, 0.4449], ["C", 0.8333, 0.0, 0.4449], ["C", 0.6667, 0.1667, 0.4449], ["C", 0.8333, 0.5, 0.4449], ["C", 0.0, 0.8333, 0.4449], ["C", 0.0, 0.3333, 0.4449], ["Si", 0.1667, 0.6667, 0.4062], ["Si", 0.3333, 0.0, 0.4062], ["Si", 0.1667, 0.1667, 0.4062], ["Si", 0.3333, 0.5, 0.4062], ["Si", 0.5, 0.8333, 0.4062], ["Si", 0.5, 0.3333, 0.4062], ["Si", 0.6667, 0.6667, 0.4062], ["Si", 0.8333, 0.0, 0.4062], ["Si", 0.6667, 0.1667, 0.4062], ["Si", 0.8333, 0.5, 0.4062], ["Si", 0.0, 0.8333, 0.4062], ["Si", 0.0, 0.3333, 0.4062], ["C", 1.0, 0.5, 0.3935], ["C", 0.1667, 0.8333, 0.3935], ["C", 0.0, 0.0, 0.3935], ["C", 0.1667, 0.3333, 0.3935], ["C", 0.3333, 0.6667, 0.3935], ["C", 0.3333, 0.1667, 0.3935], ["C", 0.5, 0.5, 0.3935], ["C", 0.6667, 0.8333, 0.3935], ["C", 0.5, 1.0, 0.3935], ["C", 0.6667, 0.3333, 0.3935], ["C", 0.8333, 0.6667, 0.3935], ["C", 0.8333, 0.1667, 0.3935], ["Si", 1.0, 0.5, 0.3547], ["Si", 0.1667, 0.8333, 0.3547], ["Si", 0.0, 0.0, 0.3547], ["Si", 0.1667, 0.3333, 0.3547], ["Si", 0.3333, 0.6667, 0.3547], ["Si", 0.3333, 0.1667, 0.3547], ["Si", 0.5, 0.5, 0.3547], ["Si", 0.6667, 0.8333, 0.3547], ["Si", 0.5, 1.0, 0.3547], ["Si", 0.6667, 0.3333, 0.3547], ["Si", 0.8333, 0.6667, 0.3547], ["Si", 0.8333, 0.1667, 0.3547], ["C", 0.1667, 0.6667, 0.3418], ["C", 0.3333, 0.0, 0.3418], ["C", 0.1667, 0.1667, 0.3418], ["C", 0.3333, 0.5, 0.3418], ["C", 0.5, 0.8333, 0.3418], ["C", 0.5, 0.3333, 0.3418], ["C", 0.6667, 0.6667, 0.3418], ["C", 0.8333, 0.0, 0.3418], ["C", 0.6667, 0.1667, 0.3418], ["C", 0.8333, 0.5, 0.3418], ["C", 0.0, 0.8333, 0.3418], ["C", 0.0, 0.3333, 0.3418], ["H", 0.1667, 0.6667, 0.3199], ["H", 0.3333, 0.0, 0.3199], ["H", 0.1667, 0.1667, 0.3199], ["H", 0.3333, 0.5, 0.3199], ["H", 0.5, 0.8333, 0.3199], ["H", 0.5, 0.3333, 0.3199], ["H", 0.6667, 0.6667, 0.3199], ["H", 0.8333, 0.0, 0.3199], ["H", 0.6667, 0.1667, 0.3199], ["H", 0.8333, 0.5, 0.3199], ["H", 0.0, 0.8333, 0.3199], ["H", 0.0, 0.3333, 0.3199], ["Si", 0.0022, 0.5037, 0.0], ["Si", 0.1685, 0.8376, 0.9998], ["Si", 0.0021, 0.0017, 0.9987], ["Si", 0.1656, 0.333, 0.9998], ["Si", 0.3364, 0.6712, 0.0002], ["Si", 0.3346, 0.1686, 0.0003], ["Si", 0.5026, 0.5016, 0.9989], ["Si", 0.6679, 0.8309, 0.0001], ["Si", 0.4987, 0.0024, 0.9981], ["Si", 0.6735, 0.3356, 0.9987], ["Si", 0.835, 0.6668, 0.999], ["Si", 0.8327, 0.1626, 0.9994], ["C", 0.1685, 0.6699, 0.0127], ["C", 0.3347, 0.0017, 0.0128], ["C", 0.1664, 0.1672, 0.0127], ["C", 0.3347, 0.5015, 0.0124], ["C", 0.5027, 0.8368, 0.0123], ["C", 0.5045, 0.3353, 0.0118], ["C", 0.668, 0.6657, 0.0127], ["C", 0.8354, 0.9992, 0.0125], ["C", 0.6675, 0.1665, 0.012], ["C", 0.8357, 0.502, 0.0127], ["C", 0.0009, 0.8352, 0.0123], ["C", 0.9983, 0.3332, 0.0122], ["Si", 0.1668, 0.6673, 0.0514], ["Si", 0.3338, 0.0002, 0.0513], ["Si", 0.1662, 0.1664, 0.0513], ["Si", 0.3338, 0.5003, 0.0512], ["Si", 0.5006, 0.8343, 0.0512], ["Si", 0.5012, 0.3339, 0.051], ["Si", 0.6668, 0.6663, 0.0513], ["Si", 0.834, 1.0, 0.0513], ["Si", 0.6666, 0.1666, 0.051], ["Si", 0.8335, 0.5003, 0.0513], ["Si", 0.0001, 0.8338, 0.0511], ["Si", 0.9993, 0.3331, 0.0512], ["C", 0.1667, 0.5, 0.0643], ["C", 0.3333, 0.8333, 0.0643], ["C", 0.1667, 1.0, 0.0643], ["C", 0.3333, 0.3333, 0.0643], ["C", 0.5, 0.6667, 0.0643], ["C", 0.5, 0.1667, 0.0643], ["C", 0.6667, 0.5, 0.0643], ["C", 0.8333, 0.8333, 0.0643], ["C", 0.6667, 1.0, 0.0643], ["C", 0.8333, 0.3333, 0.0643], ["C", 0.0, 0.6667, 0.0643], ["C", 0.0, 0.1667, 0.0643], ["Si", 0.1667, 0.5, 0.1031], ["Si", 0.3333, 0.8333, 0.1031], ["Si", 0.1667, 1.0, 0.1031], ["Si", 0.3333, 0.3333, 0.1031], ["Si", 0.5, 0.6667, 0.1031], ["Si", 0.5, 0.1667, 0.1031], ["Si", 0.6667, 0.5, 0.1031], ["Si", 0.8333, 0.8333, 0.1031], ["Si", 0.6667, 1.0, 0.1031], ["Si", 0.8333, 0.3333, 0.1031], ["Si", 0.0, 0.6667, 0.1031], ["Si", 0.0, 0.1667, 0.1031], ["C", 0.1667, 0.6667, 0.116], ["C", 0.3333, 0.0, 0.116], ["C", 0.1667, 0.1667, 0.116], ["C", 0.3333, 0.5, 0.116], ["C", 0.5, 0.8333, 0.116], ["C", 0.5, 0.3333, 0.116], ["C", 0.6667, 0.6667, 0.116], ["C", 0.8333, 0.0, 0.116], ["C", 0.6667, 0.1667, 0.116], ["C", 0.8333, 0.5, 0.116], ["C", 0.0, 0.8333, 0.116], ["C", 0.0, 0.3333, 0.116], ["Si", 0.1667, 0.6667, 0.1546], ["Si", 0.3333, 0.0, 0.1546], ["Si", 0.1667, 0.1667, 0.1546], ["Si", 0.3333, 0.5, 0.1546], ["Si", 0.5, 0.8333, 0.1546], ["Si", 0.5, 0.3333, 0.1546], ["Si", 0.6667, 0.6667, 0.1546], ["Si", 0.8333, 0.0, 0.1546], ["Si", 0.6667, 0.1667, 0.1546], ["Si", 0.8333, 0.5, 0.1546], ["Si", 0.0, 0.8333, 0.1546], ["Si", 0.0, 0.3333, 0.1546], ["C", 1.0, 0.5, 0.1674], ["C", 0.1667, 0.8333, 0.1674], ["C", 0.0, 0.0, 0.1674], ["C", 0.1667, 0.3333, 0.1674], ["C", 0.3333, 0.6667, 0.1674], ["C", 0.3333, 0.1667, 0.1674], ["C", 0.5, 0.5, 0.1674], ["C", 0.6667, 0.8333, 0.1674], ["C", 0.5, 1.0, 0.1674], ["C", 0.6667, 0.3333, 0.1674], ["C", 0.8333, 0.6667, 0.1674], ["C", 0.8333, 0.1667, 0.1674], ["Si", 1.0, 0.5, 0.2061], ["Si", 0.1667, 0.8333, 0.2061], ["Si", 0.0, 0.0, 0.2061], ["Si", 0.1667, 0.3333, 0.2061], ["Si", 0.3333, 0.6667, 0.2061], ["Si", 0.3333, 0.1667, 0.2061], ["Si", 0.5, 0.5, 0.2061], ["Si", 0.6667, 0.8333, 0.2061], ["Si", 0.5, 1.0, 0.2061], ["Si", 0.6667, 0.3333, 0.2061], ["Si", 0.8333, 0.6667, 0.2061], ["Si", 0.8333, 0.1667, 0.2061], ["C", 0.1667, 0.6667, 0.219], ["C", 0.3333, 0.0, 0.219], ["C", 0.1667, 0.1667, 0.219], ["C", 0.3333, 0.5, 0.219], ["C", 0.5, 0.8333, 0.219], ["C", 0.5, 0.3333, 0.219], ["C", 0.6667, 0.6667, 0.219], ["C", 0.8333, 0.0, 0.219], ["C", 0.6667, 0.1667, 0.219], ["C", 0.8333, 0.5, 0.219], ["C", 0.0, 0.8333, 0.219], ["C", 0.0, 0.3333, 0.219], ["H", 0.1667, 0.6667, 0.2409], ["H", 0.3333, 0.0, 0.2409], ["H", 0.1667, 0.1667, 0.2409], ["H", 0.3333, 0.5, 0.2409], ["H", 0.5, 0.8333, 0.2409], ["H", 0.5, 0.3333, 0.2409], ["H", 0.6667, 0.6667, 0.2409], ["H", 0.8333, 0.0, 0.2409], ["H", 0.6667, 0.1667, 0.2409], ["H", 0.8333, 0.5, 0.2409], ["H", 0.0, 0.8333, 0.2409], ["H", 0.0, 0.3333, 0.2409], ["Sr", 0.9465, 0.6283, 0.7463], ["Mg", 0.2471, 0.0563, 0.8136], ["Mg", 0.6813, 0.9738, 0.793], ["O", 0.3278, 0.1637, 0.9672], ["O", 0.1641, 0.3351, 0.9667], ["Mg", 0.1598, 0.0058, 0.6098], ["Sr", 0.5036, 0.321, 0.9371], ["O", 0.9102, 0.3522, 0.9117], ["Mg", 0.1083, 0.3155, 0.7052], ["O", 0.2451, 0.0929, 0.9098], ["O", 0.5324, 0.5234, 0.5951], ["O", 0.1735, 0.9135, 0.7081], ["O", 0.7431, 0.7837, 0.7103], ["O", 0.784, 0.5206, 0.7077], ["Sr", 0.882, 0.5928, 0.923], ["O", 0.1711, 0.8418, 0.9659], ["O", 0.3341, 0.6783, 0.5961], ["O", 0.673, 0.8228, 0.5926], ["O", 0.5277, 0.563, 0.6638], ["O", 0.8877, 0.3898, 0.7639], ["O", 0.498, 0.0023, 0.9645], ["Sr", 0.904, 0.7607, 0.8056], ["O", 0.0062, 0.2249, 0.803], ["O", 0.4912, 0.7808, 0.7963], ["O", 0.8381, 0.1626, 0.5966], ["O", 0.0435, 0.9795, 0.8279], ["O", 0.3315, 0.1601, 0.594], ["Sr", 0.4255, 0.3447, 0.6289], ["O", 0.2369, 0.3192, 0.675], ["Sr", 0.9531, 0.8481, 0.6774], ["O", 0.1291, 0.5325, 0.8145], ["Mg", 0.8252, 0.9839, 0.6092], ["Sr", 0.3242, 0.1593, 0.6884], ["O", 0.5791, 0.306, 0.6665], ["Sr", 0.1448, 0.4942, 0.6209], ["O", 0.9952, 0.8966, 0.7628], ["Mg", 0.8585, 0.3296, 0.9498], ["Mg", 0.6359, 0.3084, 0.7068], ["O", 0.7197, 0.9911, 0.8332], ["Mg", 0.6506, 0.978, 0.9494], ["Sr", 0.2474, 0.3757, 0.8258], ["Mg", 0.8072, 0.8461, 0.7468], ["O", 0.525, 0.1325, 0.8814], ["O", 0.7098, 0.6414, 0.7634], ["Mg", 0.5515, 0.6262, 0.7882], ["O", 0.0027, 0.1622, 0.8717], ["Mg", 0.93, 0.3736, 0.8045], ["O", 0.3737, 0.449, 0.7815], ["O", 0.1427, 0.8304, 0.5943], ["O", 0.7499, 0.3593, 0.82], ["Mg", 0.1713, 0.6764, 0.9496], ["Sr", 0.5453, 0.7509, 0.6351], ["O", 0.5222, 0.9519, 0.6617], ["Mg", 0.3387, 0.5294, 0.6796], ["Mg", 0.1881, 0.95, 0.7488], ["Mg", 0.9379, 0.0892, 0.8342], ["O", 0.3324, 0.6729, 0.9664], ["Mg", 0.3274, 0.2968, 0.754], ["Sr", 0.0811, 0.2345, 0.9228], ["Mg", 0.8313, 0.8289, 0.9473], ["O", 0.6944, 0.3422, 0.9651], ["O", 0.8257, 0.9559, 0.6479], ["O", 0.3042, 0.1215, 0.7736], ["O", 0.4973, 0.355, 0.7287], ["O", 0.266, 0.6464, 0.6589], ["Mg", 0.1781, 0.0085, 0.9476], ["Mg", 0.6414, 0.5734, 0.7249], ["Mg", 0.5764, 0.7812, 0.8353], ["O", 0.1781, 0.3245, 0.5968], ["O", 0.3921, 0.675, 0.8549], ["Mg", 0.3283, 0.5044, 0.9521], ["O", 0.2381, 0.7892, 0.7546], ["Sr", 0.5977, 0.3129, 0.7764], ["O", 0.9461, 0.2716, 0.6779], ["Sr", 0.7319, 0.0202, 0.6905], ["O", 0.8359, 0.6706, 0.9657], ["Sr", 0.9943, 0.5126, 0.682], ["O", 0.3821, 0.2291, 0.8379], ["O", 0.6687, 0.349, 0.596], ["O", 0.8272, 0.1516, 0.9653], ["O", 0.5345, 0.4254, 0.8914], ["O", 0.0044, 0.5107, 0.9661], ["O", 0.8048, 0.0165, 0.7606], ["Sr", 0.5474, 0.1035, 0.8336], ["Sr", 0.8335, 0.6098, 0.6079], ["Sr", 0.3368, 0.8156, 0.7052], ["O", 0.9929, 0.9925, 0.593], ["Sr", 0.0367, 0.9505, 0.8794], ["O", 0.1438, 0.7116, 0.9112], ["Mg", 0.3969, 0.9051, 0.7805], ["O", 0.1335, 0.2467, 0.7407], ["O", 0.9829, 0.5125, 0.5935], ["Mg", 0.2924, 0.7171, 0.8247], ["Sr", 0.1914, 0.5103, 0.7626], ["O", 0.6107, 0.924, 0.9117], ["O", 0.0039, 0.9985, 0.9641], ["Sr", 0.3174, 0.8631, 0.6312], ["O", 0.879, 0.6225, 0.6534], ["Mg", 0.0152, 0.1116, 0.7702], ["Mg", 0.6858, 0.5206, 0.6708], ["Sr", 0.3921, 0.9388, 0.9132], ["Sr", 0.6322, 0.4531, 0.8476], ["O", 0.8439, 0.787, 0.9088], ["Mg", 0.7599, 0.1755, 0.7529], ["O", 0.66, 0.6639, 0.8235], ["O", 0.6516, 0.1507, 0.7202], ["Sr", 0.1388, 0.525, 0.8842], ["O", 0.1781, 0.0339, 0.6481], ["O", 0.4969, 0.5017, 0.9653], ["O", 0.6751, 0.8317, 0.9666], ["O", 0.2842, 0.4826, 0.9139], ["O", 0.2106, 0.5327, 0.7116], ["O", 0.5928, 0.0857, 0.7812], ["Mg", 0.398, 0.2166, 0.88], ["Sr", 0.0517, 0.1803, 0.6438], ["Sr", 0.6617, 0.1779, 0.6309], ["Sr", 0.759, 0.133, 0.885], ["Sr", 0.5354, 0.6608, 0.8996], ["O", 0.3097, 0.9067, 0.8163], ["O", 0.5018, 0.001, 0.5964]]}, "structure_after_r2scan": {"lattice_angstrom": [[9.228, 5.328, 0.0], [-9.228, 5.328, 0.0], [0.0, 0.0, 48.865]], "sites_fractional": [["Si", 0.9982, 0.5014, 0.5611], ["Si", 0.1647, 0.8299, 0.5611], ["Si", 0.9975, 0.0012, 0.5596], ["Si", 0.1701, 0.3297, 0.5633], ["Si", 0.3347, 0.6682, 0.5626], ["Si", 0.3333, 0.1639, 0.561], ["Si", 0.502, 0.501, 0.5627], ["Si", 0.6647, 0.8321, 0.5599], ["Si", 0.4991, 0.9987, 0.5631], ["Si", 0.6606, 0.3312, 0.563], ["Si", 0.8317, 0.668, 0.5494], ["Si", 0.8337, 0.1687, 0.5632], ["C", 0.1664, 0.6657, 0.5484], ["C", 0.3323, 0.9968, 0.5484], ["C", 0.1664, 0.165, 0.548], ["C", 0.3343, 0.5, 0.5496], ["C", 0.499, 0.8332, 0.5484], ["C", 0.4985, 0.3332, 0.5486], ["C", 0.6639, 0.6659, 0.5466], ["C", 0.8317, 0.0017, 0.548], ["C", 0.6667, 0.1678, 0.5497], ["C", 0.8296, 0.4981, 0.5477], ["C", 0.0006, 0.8349, 0.5469], ["C", 0.0016, 0.3338, 0.5498], ["Si", 0.1678, 0.6666, 0.5098], ["Si", 0.3338, 0.9991, 0.5098], ["Si", 0.1668, 0.1673, 0.5096], ["Si", 0.333, 0.4993, 0.5104], ["Si", 0.4994, 0.8338, 0.5098], ["Si", 0.4991, 0.3327, 0.51], ["Si", 0.6643, 0.666, 0.5079], ["Si", 0.8329, 0.0016, 0.5095], ["Si", 0.6661, 0.1664, 0.5104], ["Si", 0.8322, 0.4978, 0.5083], ["Si", 0.0017, 0.835, 0.5079], ["Si", 0.001, 0.3333, 0.5104], ["C", 0.1667, 0.5, 0.4965], ["C", 0.3333, 0.8333, 0.4965], ["C", 0.1667, 1.0, 0.4965], ["C", 0.3333, 0.3333, 0.4965], ["C", 0.5, 0.6667, 0.4965], ["C", 0.5, 0.1667, 0.4965], ["C", 0.6667, 0.5, 0.4965], ["C", 0.8333, 0.8333, 0.4965], ["C", 0.6667, 1.0, 0.4965], ["C", 0.8333, 0.3333, 0.4965], ["C", 0.0, 0.6667, 0.4965], ["C", 0.0, 0.1667, 0.4965], ["Si", 0.1667, 0.5, 0.4578], ["Si", 0.3333, 0.8333, 0.4578], ["Si", 0.1667, 1.0, 0.4578], ["Si", 0.3333, 0.3333, 0.4578], ["Si", 0.5, 0.6667, 0.4578], ["Si", 0.5, 0.1667, 0.4578], ["Si", 0.6667, 0.5, 0.4578], ["Si", 0.8333, 0.8333, 0.4578], ["Si", 0.6667, 1.0, 0.4578], ["Si", 0.8333, 0.3333, 0.4578], ["Si", 0.0, 0.6667, 0.4578], ["Si", 0.0, 0.1667, 0.4578], ["C", 0.1667, 0.6667, 0.4449], ["C", 0.3333, 0.0, 0.4449], ["C", 0.1667, 0.1667, 0.4449], ["C", 0.3333, 0.5, 0.4449], ["C", 0.5, 0.8333, 0.4449], ["C", 0.5, 0.3333, 0.4449], ["C", 0.6667, 0.6667, 0.4449], ["C", 0.8333, 0.0, 0.4449], ["C", 0.6667, 0.1667, 0.4449], ["C", 0.8333, 0.5, 0.4449], ["C", 0.0, 0.8333, 0.4449], ["C", 0.0, 0.3333, 0.4449], ["Si", 0.1667, 0.6667, 0.4062], ["Si", 0.3333, 0.0, 0.4062], ["Si", 0.1667, 0.1667, 0.4062], ["Si", 0.3333, 0.5, 0.4062], ["Si", 0.5, 0.8333, 0.4062], ["Si", 0.5, 0.3333, 0.4062], ["Si", 0.6667, 0.6667, 0.4062], ["Si", 0.8333, 0.0, 0.4062], ["Si", 0.6667, 0.1667, 0.4062], ["Si", 0.8333, 0.5, 0.4062], ["Si", 0.0, 0.8333, 0.4062], ["Si", 0.0, 0.3333, 0.4062], ["C", 1.0, 0.5, 0.3935], ["C", 0.1667, 0.8333, 0.3935], ["C", 0.0, 0.0, 0.3935], ["C", 0.1667, 0.3333, 0.3935], ["C", 0.3333, 0.6667, 0.3935], ["C", 0.3333, 0.1667, 0.3935], ["C", 0.5, 0.5, 0.3935], ["C", 0.6667, 0.8333, 0.3935], ["C", 0.5, 1.0, 0.3935], ["C", 0.6667, 0.3333, 0.3935], ["C", 0.8333, 0.6667, 0.3935], ["C", 0.8333, 0.1667, 0.3935], ["Si", 1.0, 0.5, 0.3547], ["Si", 0.1667, 0.8333, 0.3547], ["Si", 0.0, 0.0, 0.3547], ["Si", 0.1667, 0.3333, 0.3547], ["Si", 0.3333, 0.6667, 0.3547], ["Si", 0.3333, 0.1667, 0.3547], ["Si", 0.5, 0.5, 0.3547], ["Si", 0.6667, 0.8333, 0.3547], ["Si", 0.5, 1.0, 0.3547], ["Si", 0.6667, 0.3333, 0.3547], ["Si", 0.8333, 0.6667, 0.3547], ["Si", 0.8333, 0.1667, 0.3547], ["C", 0.1667, 0.6667, 0.3418], ["C", 0.3333, 0.0, 0.3418], ["C", 0.1667, 0.1667, 0.3418], ["C", 0.3333, 0.5, 0.3418], ["C", 0.5, 0.8333, 0.3418], ["C", 0.5, 0.3333, 0.3418], ["C", 0.6667, 0.6667, 0.3418], ["C", 0.8333, 0.0, 0.3418], ["C", 0.6667, 0.1667, 0.3418], ["C", 0.8333, 0.5, 0.3418], ["C", 0.0, 0.8333, 0.3418], ["C", 0.0, 0.3333, 0.3418], ["H", 0.1667, 0.6667, 0.3199], ["H", 0.3333, 0.0, 0.3199], ["H", 0.1667, 0.1667, 0.3199], ["H", 0.3333, 0.5, 0.3199], ["H", 0.5, 0.8333, 0.3199], ["H", 0.5, 0.3333, 0.3199], ["H", 0.6667, 0.6667, 0.3199], ["H", 0.8333, 0.0, 0.3199], ["H", 0.6667, 0.1667, 0.3199], ["H", 0.8333, 0.5, 0.3199], ["H", 0.0, 0.8333, 0.3199], ["H", 0.0, 0.3333, 0.3199], ["Si", 0.001, 0.5021, 0.0005], ["Si", 0.1677, 0.8363, 0.0003], ["Si", 0.0002, 0.9999, 0.9992], ["Si", 0.1638, 0.331, 0.0], ["Si", 0.3356, 0.6703, 0.0004], ["Si", 0.3328, 0.1668, 0.0006], ["Si", 0.5023, 0.5005, 0.9992], ["Si", 0.6662, 0.8291, 0.0006], ["Si", 0.498, 0.0015, 0.9986], ["Si", 0.6732, 0.3346, 0.9989], ["Si", 0.8345, 0.6655, 0.9998], ["Si", 0.8317, 0.1606, 1.0], ["C", 0.1678, 0.6686, 0.0128], ["C", 0.3339, 0.0008, 0.013], ["C", 0.1652, 0.166, 0.0129], ["C", 0.3338, 0.5003, 0.0123], ["C", 0.5016, 0.8356, 0.0125], ["C", 0.5036, 0.3338, 0.0117], ["C", 0.6672, 0.6644, 0.013], ["C", 0.8339, 0.9974, 0.0128], ["C", 0.6669, 0.1656, 0.0122], ["C", 0.8349, 0.5006, 0.013], ["C", 0.0004, 0.8341, 0.0126], ["C", 0.9974, 0.3318, 0.0124], ["Si", 0.1667, 0.6671, 0.0515], ["Si", 0.3337, 1.0, 0.0514], ["Si", 0.1659, 0.1661, 0.0514], ["Si", 0.3336, 0.5, 0.0512], ["Si", 0.5003, 0.834, 0.0513], ["Si", 0.5011, 0.3336, 0.051], ["Si", 0.6665, 0.6659, 0.0514], ["Si", 0.8337, 0.9996, 0.0514], ["Si", 0.6664, 0.1664, 0.0511], ["Si", 0.8333, 0.4999, 0.0515], ["Si", 0.0, 0.8337, 0.0513], ["Si", 0.9991, 0.3328, 0.0513], ["C", 0.1667, 0.5, 0.0643], ["C", 0.3333, 0.8333, 0.0643], ["C", 0.1667, 1.0, 0.0643], ["C", 0.3333, 0.3333, 0.0643], ["C", 0.5, 0.6667, 0.0643], ["C", 0.5, 0.1667, 0.0643], ["C", 0.6667, 0.5, 0.0643], ["C", 0.8333, 0.8333, 0.0643], ["C", 0.6667, 1.0, 0.0643], ["C", 0.8333, 0.3333, 0.0643], ["C", 0.0, 0.6667, 0.0643], ["C", 0.0, 0.1667, 0.0643], ["Si", 0.1667, 0.5, 0.1031], ["Si", 0.3333, 0.8333, 0.1031], ["Si", 0.1667, 1.0, 0.1031], ["Si", 0.3333, 0.3333, 0.1031], ["Si", 0.5, 0.6667, 0.1031], ["Si", 0.5, 0.1667, 0.1031], ["Si", 0.6667, 0.5, 0.1031], ["Si", 0.8333, 0.8333, 0.1031], ["Si", 0.6667, 1.0, 0.1031], ["Si", 0.8333, 0.3333, 0.1031], ["Si", 0.0, 0.6667, 0.1031], ["Si", 0.0, 0.1667, 0.1031], ["C", 0.1667, 0.6667, 0.116], ["C", 0.3333, 0.0, 0.116], ["C", 0.1667, 0.1667, 0.116], ["C", 0.3333, 0.5, 0.116], ["C", 0.5, 0.8333, 0.116], ["C", 0.5, 0.3333, 0.116], ["C", 0.6667, 0.6667, 0.116], ["C", 0.8333, 0.0, 0.116], ["C", 0.6667, 0.1667, 0.116], ["C", 0.8333, 0.5, 0.116], ["C", 0.0, 0.8333, 0.116], ["C", 0.0, 0.3333, 0.116], ["Si", 0.1667, 0.6667, 0.1546], ["Si", 0.3333, 0.0, 0.1546], ["Si", 0.1667, 0.1667, 0.1546], ["Si", 0.3333, 0.5, 0.1546], ["Si", 0.5, 0.8333, 0.1546], ["Si", 0.5, 0.3333, 0.1546], ["Si", 0.6667, 0.6667, 0.1546], ["Si", 0.8333, 0.0, 0.1546], ["Si", 0.6667, 0.1667, 0.1546], ["Si", 0.8333, 0.5, 0.1546], ["Si", 0.0, 0.8333, 0.1546], ["Si", 0.0, 0.3333, 0.1546], ["C", 1.0, 0.5, 0.1674], ["C", 0.1667, 0.8333, 0.1674], ["C", 0.0, 0.0, 0.1674], ["C", 0.1667, 0.3333, 0.1674], ["C", 0.3333, 0.6667, 0.1674], ["C", 0.3333, 0.1667, 0.1674], ["C", 0.5, 0.5, 0.1674], ["C", 0.6667, 0.8333, 0.1674], ["C", 0.5, 1.0, 0.1674], ["C", 0.6667, 0.3333, 0.1674], ["C", 0.8333, 0.6667, 0.1674], ["C", 0.8333, 0.1667, 0.1674], ["Si", 1.0, 0.5, 0.2061], ["Si", 0.1667, 0.8333, 0.2061], ["Si", 0.0, 0.0, 0.2061], ["Si", 0.1667, 0.3333, 0.2061], ["Si", 0.3333, 0.6667, 0.2061], ["Si", 0.3333, 0.1667, 0.2061], ["Si", 0.5, 0.5, 0.2061], ["Si", 0.6667, 0.8333, 0.2061], ["Si", 0.5, 1.0, 0.2061], ["Si", 0.6667, 0.3333, 0.2061], ["Si", 0.8333, 0.6667, 0.2061], ["Si", 0.8333, 0.1667, 0.2061], ["C", 0.1667, 0.6667, 0.219], ["C", 0.3333, 0.0, 0.219], ["C", 0.1667, 0.1667, 0.219], ["C", 0.3333, 0.5, 0.219], ["C", 0.5, 0.8333, 0.219], ["C", 0.5, 0.3333, 0.219], ["C", 0.6667, 0.6667, 0.219], ["C", 0.8333, 0.0, 0.219], ["C", 0.6667, 0.1667, 0.219], ["C", 0.8333, 0.5, 0.219], ["C", 0.0, 0.8333, 0.219], ["C", 0.0, 0.3333, 0.219], ["H", 0.1667, 0.6667, 0.2409], ["H", 0.3333, 0.0, 0.2409], ["H", 0.1667, 0.1667, 0.2409], ["H", 0.3333, 0.5, 0.2409], ["H", 0.5, 0.8333, 0.2409], ["H", 0.5, 0.3333, 0.2409], ["H", 0.6667, 0.6667, 0.2409], ["H", 0.8333, 0.0, 0.2409], ["H", 0.6667, 0.1667, 0.2409], ["H", 0.8333, 0.5, 0.2409], ["H", 0.0, 0.8333, 0.2409], ["H", 0.0, 0.3333, 0.2409], ["Sr", 0.9406, 0.5799, 0.7471], ["Mg", 0.2301, 0.0333, 0.8164], ["Mg", 0.6437, 0.9287, 0.7916], ["O", 0.3232, 0.16, 0.9675], ["O", 0.1607, 0.3322, 0.9668], ["Mg", 0.1575, 0.0008, 0.6096], ["Sr", 0.5005, 0.3157, 0.9384], ["O", 0.9107, 0.3484, 0.9122], ["Mg", 0.0986, 0.2997, 0.7072], ["O", 0.234, 0.0847, 0.9106], ["O", 0.5298, 0.522, 0.5953], ["O", 0.1666, 0.9085, 0.7071], ["O", 0.7342, 0.7458, 0.7109], ["O", 0.777, 0.4849, 0.7086], ["Sr", 0.8753, 0.5805, 0.9252], ["O", 0.1704, 0.8396, 0.9664], ["O", 0.3332, 0.6744, 0.596], ["O", 0.6711, 0.8192, 0.5925], ["O", 0.518, 0.5462, 0.6641], ["O", 0.8386, 0.3378, 0.7637], ["O", 0.4979, 0.0023, 0.965], ["Sr", 0.9008, 0.7365, 0.8059], ["O", 0.9936, 0.1941, 0.8035], ["O", 0.4739, 0.7275, 0.7954], ["O", 0.8365, 0.1596, 0.5971], ["O", 0.0275, 0.9476, 0.8308], ["O", 0.3291, 0.1548, 0.594], ["Sr", 0.4258, 0.3376, 0.6278], ["O", 0.2244, 0.3103, 0.6759], ["Sr", 0.9496, 0.8364, 0.6767], ["O", 0.1194, 0.5129, 0.8079], ["Mg", 0.8223, 0.9787, 0.6091], ["Sr", 0.3153, 0.1561, 0.6884], ["O", 0.5688, 0.287, 0.6669], ["Sr", 0.1432, 0.489, 0.6197], ["O", 0.979, 0.885, 0.7651], ["Mg", 0.8603, 0.3251, 0.9506], ["Mg", 0.6237, 0.2735, 0.7066], ["O", 0.698, 0.9519, 0.8316], ["Mg", 0.6501, 0.9757, 0.9502], ["Sr", 0.2347, 0.3545, 0.8254], ["Mg", 0.7935, 0.8154, 0.7473], ["O", 0.5187, 0.1249, 0.8821], ["O", 0.7098, 0.6089, 0.7646], ["Mg", 0.5511, 0.5886, 0.7891], ["O", 0.9841, 0.1372, 0.872], ["Mg", 0.9176, 0.3392, 0.8021], ["O", 0.3732, 0.4126, 0.7822], ["O", 0.1409, 0.8263, 0.5943], ["O", 0.7437, 0.3251, 0.8222], ["Mg", 0.1683, 0.6735, 0.9505], ["Sr", 0.5394, 0.7318, 0.6335], ["O", 0.5198, 0.9341, 0.66], ["Mg", 0.3299, 0.5193, 0.6802], ["Mg", 0.1577, 0.9289, 0.7469], ["Mg", 0.9176, 0.0568, 0.8344], ["O", 0.3312, 0.6719, 0.9666], ["Mg", 0.3163, 0.2597, 0.7548], ["Sr", 0.0823, 0.229, 0.9232], ["Mg", 0.826, 0.8222, 0.9484], ["O", 0.6957, 0.3411, 0.9652], ["O", 0.8241, 0.9426, 0.6478], ["O", 0.2963, 0.0812, 0.7747], ["O", 0.4893, 0.3256, 0.7299], ["O", 0.2539, 0.6319, 0.6594], ["Mg", 0.1724, 0.0034, 0.9487], ["Mg", 0.6389, 0.5397, 0.7264], ["Mg", 0.5605, 0.741, 0.8346], ["O", 0.1775, 0.3199, 0.5968], ["O", 0.3713, 0.6431, 0.8528], ["Mg", 0.3264, 0.5018, 0.9531], ["O", 0.2195, 0.7757, 0.7545], ["Sr", 0.5944, 0.2984, 0.7792], ["O", 0.9296, 0.2494, 0.681], ["Sr", 0.7225, 0.9954, 0.6892], ["O", 0.8358, 0.6681, 0.9666], ["Sr", 0.992, 0.499, 0.6811], ["O", 0.3655, 0.2076, 0.8393], ["O", 0.6652, 0.3464, 0.5962], ["O", 0.8261, 0.1473, 0.9658], ["O", 0.5266, 0.4121, 0.8925], ["O", 0.0028, 0.5079, 0.9665], ["O", 0.775, 0.9815, 0.7599], ["Sr", 0.5358, 0.0706, 0.8351], ["Sr", 0.829, 0.6047, 0.6083], ["Sr", 0.3449, 0.8313, 0.7047], ["O", 0.9917, 0.9909, 0.5932], ["Sr", 0.0233, 0.9322, 0.8813], ["O", 0.1401, 0.7088, 0.9121], ["Mg", 0.3595, 0.9283, 0.7791], ["O", 0.1252, 0.2064, 0.7397], ["O", 0.9794, 0.5097, 0.5938], ["Mg", 0.2854, 0.6941, 0.8209], ["Sr", 0.2432, 0.5408, 0.763], ["O", 0.6088, 0.9206, 0.9124], ["O", 0.9991, 0.9944, 0.9645], ["Sr", 0.3151, 0.8512, 0.63], ["O", 0.869, 0.6065, 0.6542], ["Mg", 0.9885, 0.0882, 0.7692], ["Mg", 0.6772, 0.5024, 0.6719], ["Sr", 0.3898, 0.935, 0.9157], ["Sr", 0.6249, 0.4217, 0.8497], ["O", 0.8262, 0.7678, 0.9102], ["Mg", 0.7149, 0.1283, 0.7518], ["O", 0.6545, 0.6294, 0.8247], ["O", 0.5992, 0.09, 0.7191], ["Sr", 0.1457, 0.5275, 0.8854], ["O", 0.1721, 0.0285, 0.648], ["O", 0.497, 0.5001, 0.9655], ["O", 0.6708, 0.8274, 0.9672], ["O", 0.2855, 0.4793, 0.9147], ["O", 0.2005, 0.5176, 0.7135], ["O", 0.5683, 0.0557, 0.7826], ["Mg", 0.3848, 0.2023, 0.8811], ["Sr", 0.0458, 0.1728, 0.6439], ["Sr", 0.6539, 0.1686, 0.6298], ["Sr", 0.7568, 0.1318, 0.8858], ["Sr", 0.5413, 0.6533, 0.9017], ["O", 0.2946, 0.8837, 0.8177], ["O", 0.4978, 0.9964, 0.5962]]}, "definitions": "The barrier for holes is the channel's valence edge less the insulator's, and that for electrons is the insulator's conduction edge less the channel's. By our own rule, the glass's valence edge passes over one filled level for every 20 anions, which in oxides usually puts it 0.2 to 0.7 eV under the highest, and with nitrogen can put it further. Its conduction edge passes over up to as many empty levels that are spread over fewer than ten atoms.", "run_times": ["r²SCAN and HSE06 on the channel's crystal (8 atoms): 8 s on 16 vCPUs (Intel Xeon).", "melt, quench and vibrations of the glass with PET-MAD, 6 runs (116 atoms): 2,060 to 2,735 s each on 4 vCPUs (AMD EPYC).", "r²SCAN relaxation of the glass in the DFT code, 6 runs (116 atoms): 131 to 851 s each on 16 vCPUs (AMD EPYC).", "levels of the glass in the DFT code, once with HSE06 and twice with dielectric-dependent PBE0, 6 runs (116 atoms): 345 to 571 s each on 16 vCPUs (AMD EPYC, Intel Xeon).", "melt and quench of the insulator on the channel with PET-MAD, 10 runs (288 atoms): 709 to 2,894 s each on 16 vCPUs (AMD EPYC, Intel Xeon).", "r²SCAN relaxation of the stack in the DFT code, 10 runs (384 atoms): 237 to 1,064 s each on 16 vCPUs (AMD EPYC, Intel Xeon)."]}